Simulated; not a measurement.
{"formula": "RbY(SO4)2", "space_group": "P2/c", "property": "electric field gradients and quadrupole couplings", "method": {"name": "r²SCAN", "program": "dft", "known_error": "In our tests on 74 crystals, 83 quadrupole couplings of various elements lay typically 10% from the measured ones, and within 25% four times in five, though small ones can be far off."}, "notes": ["The gradients are for atoms at rest. Vzz is the tensor's principal value of largest size. A coupling is the size of eQVzz/h, for the isotope's tabulated quadrupole moment Q (Stone, IAEA, INDC(NDS)-0833, 2021). A site's number counts its element's sites in the structure's order.", "The remaining notes are on the crystal's structure and ground state.", "The gap in r²SCAN is typically 20 to 30% too narrow, by our tests."], "caution": "Some of these results are doubtful; see the notes after them.", "structure": {"cell": {"a": 8.809, "b": 5.151, "c": 7.686, "beta": 95.67}, "sites": [["Rb", "2e", 0, 0.19, 0.25], ["Y", "2f", 0.5, 0.1064, 0.25], ["S", "4g", 0.2831, 0.319, 0.8421], ["O", "4g", 0.1421, 0.3125, 0.9234], ["O", "4g", 0.2777, 0.1497, 0.685], ["O", "4g", 0.3225, 0.4119, 0.2965], ["O", "4g", 0.4166, 0.2075, 0.9579]], "relaxed_in": "r²SCAN", "starting_structure": "a guess, made by putting other elements into another crystal's structure, and relaxing or resizing it with learned potentials"}, "values": {"sites": {"Rb": {"Vzz_1e21_V_per_m2": 2.84, "asymmetry": 0.75, "Vzz_axis": "at 56° to its shortest bond (to O)", "isotope": "87Rb", "quadrupole_coupling_size_MHz": 9.17, "highest_NQR_line_MHz": 5.0}, "Y": {"Vzz_1e21_V_per_m2": -3.14, "asymmetry": 0.87}, "S": {"Vzz_1e21_V_per_m2": -2.96, "asymmetry": 0.95, "isotope": "33S", "quadrupole_coupling_size_MHz": 4.97, "highest_NQR_line_MHz": 2.84}, "O1": {"Vzz_1e21_V_per_m2": 12.6, "asymmetry": 0.11, "isotope": "17O", "quadrupole_coupling_size_MHz": 7.81, "highest_NQR_line_MHz": 2.34}, "O2": {"Vzz_1e21_V_per_m2": 12.9, "asymmetry": 0.14, "isotope": "17O", "quadrupole_coupling_size_MHz": 8.0, "highest_NQR_line_MHz": 2.39}, "O3": {"Vzz_1e21_V_per_m2": 13.8, "asymmetry": 0.06, "isotope": "17O", "quadrupole_coupling_size_MHz": 8.55, "highest_NQR_line_MHz": 2.56}, "O4": {"Vzz_1e21_V_per_m2": 13.4, "asymmetry": 0.22, "isotope": "17O", "quadrupole_coupling_size_MHz": 8.31, "highest_NQR_line_MHz": 2.47}}}, "ground_state": {"method": "r²SCAN", "program": "dft", "energy_above_hull_meV_per_atom": 0, "magnetic_order": "none"}, "notes_on_the_results": {"notes": ["Where the asymmetry is near 1, Vzz's sign and axis say little."]}, "run_times": {"this_property": ["r²SCAN single point with electric field gradients (24 atoms, 120 k-points): 13 s on 16 vCPUs (Intel Xeon)."]}}